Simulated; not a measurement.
{"formula": "Ti2Co", "space_group": "Fd-3m", "property": "magnetocrystalline anisotropy and orbital moments", "method": {"name": "r²SCAN with spin–orbit coupling, by second variation with a local stand-in for r²SCAN's exchange–correlation kernel in the spins' response", "program": "dft", "known_error": "We haven't tested its orbital moments against measurements."}, "notes": ["Orbital moments are means over a site's atoms, within atomic spheres, in second variation, and positive where parallel to the atom's spin.", "The finest k-mesh has 125 points, with 191 empty bands and a smearing of 0.1 eV.", "An element's sites are numbered as they come in the structure.", "The remaining notes are on the crystal's structure and ground state.", "r²SCAN puts the magnetic metals Cr, Fe and Co too low in energy beside many of their compounds, so one that has been made can seem unstable, most of all where that element is among its competing phases."], "caution": "The crystal's structure or ground state is in some doubt; see the notes after the results.", "structure": {"origin_choice": 2, "cell": {"a": 11.191}, "sites": [["Ti", "16c", 0, 0, 0], ["Ti", "48f", 0.4381, 0.125, 0.125], ["Co", "32e", 0.215, 0.215, 0.215]], "relaxed_in": "r²SCAN", "starting_structure": "a calculated one from the Materials Project"}, "values": {"anisotropy_constant_MJ_per_m3": null, "orbital_moments_μB": {"spins along a": {"Ti2": -0.004, "Co": 0.029}}}, "ground_state": {"method": "r²SCAN", "program": "dft", "energy_above_hull_meV_per_atom": 65, "magnetic_order": "antiferromagnetic"}, "notes_on_the_results": {"notes": ["In the calculated order, spins are parallel out to 2.85 Å, and opposed in all of the Co–Co pairs at 4.03 Å and in all at 4.94 Å. The real crystal's pattern can be another.", "Spin–orbit coupling is added to the collinear state by second variation. In r²SCAN the spin moments within atomic spheres are Ti2 ±0.19, Co ±0.83 μB.", "The crystal and its order are cubic, so to second order in the coupling no direction is favoured. The fourth-order constant that is left isn't calculated. In a metal it is usually some hundredths of a MJ/m³, but can be much more where an atom has a large orbital moment.", "The remaining notes are on the crystal's structure and ground state.", "Another structure of this formula, one built by analogy with a form of Ti₂Rh, in space group I4/mmm, lies 51 meV per atom below the crystal.", "DFT often gives a metal weak moments that the real one lacks, so this one's may not be real."]}, "run_times": {"this_property": ["r²SCAN single point with force-theorem magnetic anisotropy (24 atoms, 5×5×5 k-mesh, spin-polarised): 62 s on 16 vCPUs (AMD EPYC)."]}}